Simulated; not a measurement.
{"title": "Diffusion of Ta through IrAl, by Ir vacancies", "series": ["Guests in IrAl, on the Ir site", "Ta in intermetallic compounds, on a host atom's site"], "method": "Plane-wave PAW DFT in our DFT code, in a neutral periodic cell of the ideal crystal, of fixed size, at 0 K, with no zero-point energy or spin–orbit coupling. The learned potentials PET-MAD-S 1.6 and PET-OMat-S 1.0 proposed starting structures, and give none of the values. r²SCAN relaxed them with quicker settings: a 2×2×2 k-mesh, a smearing of 0.2 eV, coarser grids, larger cores for a host's late metals, and plane waves that fade out around 390 eV. r²SCAN's energies are single points at those structures, on a 5×5×5 mesh (interpolated from a coarser one) with that cutoff at 570 eV and a search for lower electronic and magnetic states, and are extrapolated from a smearing of 0.1 eV to none. PBEsol, RPBE and optB86b-vdW gave single points on the coarse mesh, with spin only where r²SCAN has moments and with those structures stretched to each one's own lattice, and take r²SCAN's correction for the mesh. Tantalum has 13 valence electrons.", "search": "As the barrier was high, each potential led a search of its own. In the one that is kept, the potential found 7 forms and tried 45 paths between them. Over both, r²SCAN made 17 relaxations, screened the saddles that could matter by single points, and made 13 climbing-image elastic bands, from bent starts. No saddle's vibrations were calculated. The search allows one vacancy, within 5.4 Å of the guest, and at most one host atom on a wrong site, so it leaves out clusters of vacancies. This is diffusion through the perfect lattice, while in a real film grain boundaries are often much faster.", "definitions": "The migration barrier is the highest saddle of the lowest path found on which the guest can travel without end, over the defect's lowest form. The pair has to travel as a whole, so the vacancy must also get round the guest, or leave it and come back. A binding energy is positive where the two attract. The activation energies are the highest saddle over the lone guest on its site, with and without the cost of making the vacancy, and hold at low temperature while few guests are paired. But where a vacancy costs less than the binding energy, most guests on these sites are paired in equilibrium, so the one with equilibrium vacancies counts from the pair, and equals the migration barrier. Clusters aren't allowed for. A guest that prefers another sort of site has to pay that difference too. A removed host atom joins its own pure element (face-centred cubic Ir; face-centred cubic Al), so energies for different sites aren't for one equilibrium. A relaxation volume is by how much the defect would swell a free crystal, and directions are on the conventional cell's three axes.", "known_errors": "Against measurements, the main method's activation energies with equilibrium vacancies, taken at a pure element's chemical potential or midway between the two and not at these records' narrower limits, were 51% off on average (2.25 eV, and at worst 101% too high, for Mo in MoSi₂) for 10 cases in TiC, ZrC, NbC, NiAl, MoSi₂, TiSi₂, CoSi₂ and TiN, and 9 were too high. That misses our mark for the values. The other functionals erred alike. The cell's size and the search's limits explain a part. The rest, which wasn't tested, is probably that real samples are off stoichiometry, and diffuse by clusters of defects or along boundaries. So diffusion in a real film may be many decades faster. The barrier wasn't checked apart from the other terms. In tests, a final mesh 1.6 times as dense moved 9 barriers by 0.01 eV on average (0.4% of their size, and 0.03 eV at most), and 21 vacancies' formation energies by 0.03 eV on average (1.4% of their size, and 0.13 eV at most). Cells of twice the size moved 14 barriers by 0.09 eV on average (3.0% of their size, and 0.39 eV at most), and 12 vacancies' formation energies by 0.07 eV on average (2.3% of their size, and 0.29 eV at most). VASP in our DFT code's place moved 7 barriers by 0.01 eV on average (0.3% of their size, and 0.02 eV at most), and 4 vacancies' formation energies by 0.01 eV on average (0.3% of their size, and 0.02 eV at most). The search can miss a lower path or form. Of 53 routes that a test searched again, twice as hard and with other potentials, 4 ended with a saddle or a resting form over 0.1 eV lower, and 2 with one that much higher, by up to 23% of the barrier. Binding energies are less sure in proportion. The denser mesh moved 7 of them by 0.03 eV on average (9% of their size, and 0.06 eV at most), and the larger cells moved 10 by 0.04 eV (10%, and 0.14 eV at most).", "doubts": ["Some of these results are doubtful; see the notes after them."], "host": {"name": "IrAl", "structure": "CsCl type", "space_group": "Pm-3m (221)", "r²SCAN lattice constants, Å": [2.994, 2.994, 2.994], "r²SCAN bulk modulus, GPa": 250, "supercell": "108 sites, at least 12.7 Å from their images", "formation energy, eV per atom": {"r²SCAN": -1.04, "PBEsol": -0.93, "RPBE": -0.92, "optB86b-vdW": -0.93}, "r²SCAN mean Bader charges, e": {"Ir": -2.33, "Al": 2.33}}, "values": {"migration barrier, eV": {"r²SCAN": 5.04, "PBEsol": 4.67, "RPBE": 4.3, "optB86b-vdW": 4.4}, "vacancy's formation energy, eV": {"against pure Ir": {"r²SCAN": 0.61, "PBEsol": 0.62, "RPBE": 0.56, "optB86b-vdW": 0.57}}, "binding energy of the lowest pair, eV": {"r²SCAN": 0.1, "PBEsol": 0.02, "RPBE": 0.05, "optB86b-vdW": 0.0}, "activation energy at a fixed concentration of vacancies, eV": {"r²SCAN": 4.94, "PBEsol": 4.65, "RPBE": 4.25, "optB86b-vdW": 4.4}, "r²SCAN binding energy of a pair 5.19 Å apart, eV": 0.02, "the path's highest hop that moves the guest": {"in which": "an atom of Al moves 2.52 Å and the guest moves 2.46 Å", "its top over the lowest pair, eV": {"r²SCAN": 3.16, "PBEsol": 2.86, "RPBE": 2.72, "optB86b-vdW": 2.88}}, "directions": "That barrier is for travel in all three dimensions.", "agreement": "r²SCAN, PBEsol, RPBE and optB86b-vdW put the migration barrier from 4.30 to 5.04 eV, a spread of 15% of r²SCAN's value."}, "rates": {"about": "Each is log₁₀ of a rate in s⁻¹, as ν exp(−E/kT) with that functional's energy. ν is 3.6 THz, the frequency in a sine-shaped well of the limiting hop's r²SCAN height, length and mass. That leaves out the entropy and the number of equivalent hops, which can add two or more decades, and an error of 0.1 eV is 0.75 decades at 400 °C.", "one pair's passages over the highest saddle": {"100 °C": {"r²SCAN": -55.5, "PBEsol": -50.6, "RPBE": -45.5, "optB86b-vdW": -46.9}, "400 °C": {"r²SCAN": -25.2, "PBEsol": -22.4, "RPBE": -19.6, "optB86b-vdW": -20.4}, "800 °C": {"r²SCAN": -11.1, "PBEsol": -9.4, "RPBE": -7.6, "optB86b-vdW": -8.1}}}, "the lowest form, in r²SCAN": {"form": "The guest is on a site of Ir, 0.04 Å from its centre. Empty site: Ir (4.2 Å from the guest).", "guest's nearest atoms' distances, Å": {"Al": [2.65, 2.65, 2.65, 2.65, 2.67, 2.67, 2.67, 2.67], "Ir": [2.97, 2.98, 2.99, 2.99, 3.03, 3.03]}, "guest's Bader charge, e": -0.24, "guest's Bader volume, Å³": 18.1, "guest's moment, μB": 1.33, "relaxation volume, Å³": 0.5, "guest's moment in the other methods, μB": {"PBEsol": 0.0, "RPBE": 0.83, "optB86b-vdW": 0.0}, "atoms around the guest (x y z from it, Å)": "Al 1.50 1.53 -1.56; Al 1.50 -1.53 -1.56; Al -1.56 -1.53 1.51; Al -1.56 1.53 1.51; Al 1.59 -1.44 1.59; Al 1.59 1.44 1.59; Al -1.56 -1.52 -1.56; Al -1.56 1.52 -1.56; Ir 2.97 0.00 -0.06; Ir -0.06 0.00 2.98; Ir -0.03 -2.99 -0.02; Ir -0.03 2.99 -0.02; Ir -3.03 0.00 -0.03; Ir -0.04 0.00 -3.03"}, "the highest saddle, in r²SCAN": {"on a hop in which": "an atom of Ir moves 3.07 Å", "that atom's nearest atoms' distances, Å": {"Al": [2.21, 2.25, 2.51, 2.56], "Ta": [2.6]}, "guest's nearest atoms' distances, Å": {"Al": [2.6, 2.6, 2.65, 2.65, 2.75, 2.75, 2.76, 2.76], "Ir": [2.6, 2.89, 3.07, 3.08, 3.08, 3.11]}, "guest's Bader charge, e": -0.26, "guest's Bader volume, Å³": 18.5, "guest's moment, μB": 0.0, "relaxation volume, Å³": 10.2, "atoms around the guest (x y z from it, Å)": "Al -1.47 -1.56 1.47; Ir -0.09 1.29 2.26; Al 1.48 -1.55 1.47; Al 1.54 1.41 -1.63; Al -1.53 1.40 -1.65; Al -2.00 1.49 1.16; Al 1.93 1.48 1.28; Al 1.51 -1.62 -1.64; Al -1.50 -1.63 -1.65; Ir 0.00 2.89 -0.15; Ir 3.06 -0.15 -0.17; Ir -3.06 -0.18 -0.19; Ir 0.01 -3.08 -0.13; Ir 0.01 -0.12 -3.11"}, "path": {"about": "Energies here are r²SCAN's with the quicker settings, over form A, which is the lowest with the final ones. These hops can be repeated without end, and each round advances the guest by 2.12 Å along [0 1 -1] on average.", "forms": {"A": {"energy, eV": 0.0, "form": "The guest is on a site of Ir, 0.04 Å from its centre. Empty site: Ir (4.2 Å from the guest)."}, "B": {"energy, eV": 1.07, "form": "The guest is on a site of Ir, 0.08 Å from its centre. Empty site: Ir (3.1 Å from the guest)."}, "C": {"energy, eV": 0.73, "form": "The guest is on a site of Al, 0.1 Å from its centre. Empty or shared site: Ir (2.5 Å from the guest). An atom of Al (2.7 Å from the guest) stands on a site of Ir."}}, "hops": [{"from": "A", "to": "B", "in which": "an atom of Ir moves 3.07 Å", "top, eV": 4.97}, {"from": "B", "to": "A", "in which": "an atom of Ir moves 3.07 Å", "top, eV": 4.97}, {"from": "A", "to": "C", "in which": "an atom of Al moves 2.52 Å and the guest moves 2.46 Å", "top, eV": 3.07}, {"from": "C", "to": "C", "in which": "an atom of Al moves 2.48 Å and an atom of Al moves 2.48 Å", "top, eV": 2.41}, {"from": "C", "to": "A", "in which": "an atom of Al moves 2.52 Å and the guest moves 2.46 Å", "top, eV": 3.07}]}, "notes_on_the_results": {"doubts": ["In r²SCAN this ideal crystal would gain by forming vacancies at any chemical potentials, so a real one probably differs from it, and nothing is given for an equilibrium.", "A host atom's hop limits the path, and atoms can take wrong sites well under its top. Cycles with two host atoms on wrong sites weren't tried, so the barrier is an upper bound."]}, "run_times": ["r²SCAN relaxation of the perfect supercell, in our DFT code (108 atoms): 48 s on 16 vCPUs (AMD EPYC).", "r²SCAN single points at the full cutoff, on the fine mesh with a search for lower electronic states, and on the coarse mesh, in our DFT code, 8 runs (107 to 108 atoms): 34 to 47 s each on one H100.", "single points in PBEsol, RPBE, optB86b-vdW, in our DFT code, 4 runs (107 to 108 atoms): 11 to 135 s each on one H100.", "relaxations of a reference crystal or molecule in each functional, in our DFT code, 8 runs (1 to 2 atoms): 6 to 24 s each on 8 vCPUs (AMD EPYC).", "a search for forms and paths with the learned potential PET-OMat-S 1.0, which only proposes structures (107 atoms): 335 s on 8 vCPUs (AMD EPYC).", "a stretch of the search for the lowest path, which is many r²SCAN relaxations and elastic bands, in our DFT code, 2 runs (107 atoms): 285 to 297 s each on one H100.", "a search for forms and paths with the learned potential PET-MAD-S 1.6, which only proposes structures (107 atoms): 500 s on 8 vCPUs (Intel Xeon).", "a search for single sites' forms with the learned potential PET-OMat-S 1.0, which only proposes structures, 2 runs (107 to 108 atoms): 57 to 259 s each on 4 vCPUs (AMD EPYC, Intel Xeon).", "r²SCAN relaxations of one site, in our DFT code, 2 runs (107 to 108 atoms): 35 to 178 s each on 8 vCPUs (AMD EPYC, AMD EPYC 9755)."]}